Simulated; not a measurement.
{"formula": "SrGd2PdO5", "space_group": "P4/mbm", "property": "relaxed structure and formation energy", "method": {"name": "r²SCAN", "program": "dft", "known_error": "On oxides and halides in our tests, it missed measured formation enthalpies by 0.07 eV per atom and volumes by 1% on average. Its competing phases and elements may have used any of our builds. Put on one zero, their energies agreed within 0.13 meV per atom in nine of ten, but about one magnetic run in fifty ended in another state."}, "notes": ["A learned potential took the relaxation's first steps, and DFT finished it. No distortion of lower symmetry was looked for, except any that an order of spins or orbitals brings, so the crystal may be unstable against one.", "The hull is built from a list of measured and predicted phases of these elements, in the same method. Most of those were relaxed by a learned potential and then loosely by DFT, which in a few left the potential's cell as it was.", "In our tests the cohesive energies of 22 transition metals missed by 0.4 eV per atom on average, and a compound carries its elements' errors in proportion.", "A label such as O1 counts that element's sites, in the structure's order.", "Our list of phases has no other structure of this formula, so none was compared.", "The gap in r²SCAN is typically 20 to 30% too narrow, by our tests.", "r²SCAN can choose the wrong magnetic order, or give one to a crystal that really has none."], "values": {"formation_energy_eV_per_atom": -2.87, "energy_above_hull_meV_per_atom": 39, "cohesive_energy_eV_per_atom": 6.0, "band_gap_eV": 2.65, "gap_is_direct": false, "least_direct_gap_eV": 2.74, "density_g_per_cm3": 7.85, "volume_Å3_per_atom": 13.83, "magnetic_order": "antiferromagnetic", "kind_of_order_is_decided_in_this_method": true, "net_moment_μB_per_formula_unit": 0.0, "dimensions_of_bonding": 3, "is_polar": false, "nearest_neighbours_Å": {"Pd–O": 1.98, "Gd–O": 2.22, "Sr–O": 2.9}, "neighbours": {"Sr": "10 O (8 at 2.90 and 2 at 2.91 Å)", "Gd": "8 O (2 at 2.22, 2 at 2.42 and 4 at 2.54 Å)", "Pd": "4 O at 1.98 Å [PdO₄ square, angles 85 to 95°]", "O1": "4 Gd at 2.42 Å and 2 Sr at 2.91 Å", "O2": "1 Pd at 1.98 Å, 3 Gd (1 at 2.22 and 2 at 2.54 Å) and 2 Sr at 2.90 Å"}, "shortest_distances_of_other_pairs_Å": {"Gd–Gd": 3.2, "Sr–Pd": 3.27, "Gd–Pd": 3.32, "Sr–Gd": 3.78}, "lowest_mixture_of_other_formulas": [{"formula": "Gd2O3", "space_group": "Ia-3", "share_of_atoms": 0.556, "formation_energy_eV_per_atom": -3.722, "structure_is_from": "the Materials Project"}, {"formula": "Sr2PdO3", "space_group": "Immm", "share_of_atoms": 0.267, "formation_energy_eV_per_atom": -2.283, "structure_is_from": "the Materials Project"}, {"formula": "SrPd3O4", "space_group": "Pm-3n", "share_of_atoms": 0.178, "formation_energy_eV_per_atom": -1.309, "structure_is_from": "the Materials Project"}], "energy_above_that_mixture_meV_per_atom": 39}, "structure": {"cell": {"a": 6.542, "c": 5.816}, "sites": [["Sr", "2a", 0, 0, 0], ["Gd", "4h", 0.1727, 0.6727, 0.5], ["Pd", "2d", 0, 0.5, 0], ["O", "2b", 0, 0, 0.5], ["O", "8k", 0.3547, 0.8547, 0.2501]], "relaxed_in": "r²SCAN", "before_relaxation": {"source": "a guess, made by putting other elements into a known structure and scaling its cell", "space_group": "P4/mbm", "cell": {"a": 6.603, "c": 5.869}, "sites": [["Sr", "2a", 0, 0, 0], ["Gd", "4h", 0.1735, 0.6735, 0.5], ["Pd", "2d", 0, 0.5, 0], ["O", "2b", 0, 0, 0.5], ["O", "8k", 0.3579, 0.8579, 0.254]]}}, "notes_on_the_results": {"notes": ["Through its 10 O, Sr shares faces with 8 Gd, edges with 4 Sr and 4 Pd, and corners with 2 Sr and 8 Gd. Through its 8 O, Gd shares faces with 4 Sr and 5 Gd, edges with 2 Pd, and corners with 4 Sr, 2 Gd and 2 Pd. Through its 4 O, Pd shares edges with 4 Sr and 4 Gd, and corners with 4 Gd.", "The formation energy is relative to fcc Sr (ferromagnetic in r²SCAN, unlike the real metal; the moments lower that metal by about 8 meV per Sr atom), ferromagnetic hcp Gd, fcc Pd (ferromagnetic in r²SCAN, unlike the real metal; the moments lower that metal by about 10 meV per Pd atom) and O₂ molecules.", "The band gap is indirect, from Z to a point near k = (0.31, 0.23, 0.5). The least direct gap lies at a point near k = (0.31, 0.3, 0.5). Here k is in the reciprocal axes of the conventional cell."]}, "run_times": {"relaxation_and_ground_state": ["The learned potential PET-OMat, first guess at the structure, which DFT may not use (18 atoms): 12 s on 4 vCPUs (AMD EPYC).", "r²SCAN single point, 11 runs (spin-polarised): from 13 s (18 atoms, 36 k-points) to 37 s (18 atoms, 144 k-points) on 4 vCPUs (Intel Xeon), summing to 4.2 min.", "r²SCAN single point, 6 runs (spin-polarised): from 13 s to 23 s (both of those: 36 atoms, 24 k-points, light settings) on 16 vCPUs (Intel Xeon), summing to 1.7 min.", "r²SCAN relaxation (18 atoms, 36 k-points, spin-polarised, 5 steps): 28 s on 16 vCPUs (Intel Xeon).", "r²SCAN single point with band energies, 3 runs (18 atoms, 144 k-points, spin-polarised): from 17 s (bands at 20 k-points) to 36 s (bands at 47 k-points) on 16 vCPUs (Intel Xeon), summing to 87 s.", "Together these used 75 vCPU-minutes."]}}